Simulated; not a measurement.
{"formula": "Na6PoO6", "space_group": "R-3", "property": "spin–orbit splittings at the band edges", "method": {"name": "r²SCAN with spin–orbit coupling", "program": "dft", "known_error": "In our tests on 11 semiconductors with no atom heavier than tellurium, r²SCAN's split-off energies were typically 5% under the measured ones (in Carrier and Wei, arXiv:cond-mat/0403409), while its gaps are usually too narrow, and its spin splittings have had only one test against measurement (Sakano et al., arXiv:1205.3005)."}, "notes": ["The bands, and so the gap, were made self-consistent with spin–orbit coupling, with no atom moved.", "The crystal has an inversion, which with time reversal keeps every level twofold, so no band's spins are split.", "Coordinates of k are in the reciprocal axes of the conventional cell.", "The remaining notes are on the crystal's structure and ground state.", "Nearly all the compounds of Po from which the hull is built are copies of like elements' compounds, so a missing competing phase is likelier than usual."], "caution": "The crystal's structure or ground state is in some doubt; see the notes after the results.", "values": {"r²SCAN_gap_without_the_coupling_eV": 1.74, "r²SCAN_gap_with_the_coupling_eV": 1.77, "valence_top_at": "zone-boundary point k = (0.5, 0.5, 0)", "conduction_bottom_at": "Γ", "valence_spin_splitting_meV": 0, "valence_spin_splitting_coefficient_α_eV_Å": 0, "conduction_spin_splitting_meV": 0, "conduction_spin_splitting_coefficient_α_eV_Å": 0}, "structure": {"cell": {"a": 9.036, "c": 7.51}, "sites": [["Na", "18f", 0.0459, 0.2615, 0.6684], ["Po", "3a", 0, 0, 0], ["O", "18f", 0.0468, 0.2056, 0.1618]], "relaxed_in": "r²SCAN", "starting_structure": "a guess, made by putting other elements into another crystal's structure, with its cell estimated from like compounds, by learned potentials and a fit to DFT's volumes"}, "ground_state": {"method": "r²SCAN", "program": "dft", "energy_above_hull_meV_per_atom": 0, "magnetic_order": "none"}, "notes_on_the_results": {"notes": ["Without the coupling, neither edge is a threefold level that lies clear of the other bands, so no split-off energy is given.", "The remaining notes are on the crystal's structure and ground state.", "Spin–orbit coupling narrows the gap in r²SCAN little, if at all. In our tests on such compounds of Pb, Bi or Po, that gap was typically 20 to 30% narrower than HSE06's, which may itself be too wide."]}, "run_times": {"this_property": ["r²SCAN+SOC single point with band energies (13 atoms, 4×4×4 k-mesh, with a search for the band edges over many further k-points): 2.1 min on 16 vCPUs (Intel Xeon)."]}}